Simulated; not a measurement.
{"formula": "Fe6CoPt12", "space_group": "R-3", "property": "Bader charges", "method": {"name": "r²SCAN, with Bader's analysis of the density", "program": "our DFT code", "known_error": "In our tests on over 100 crystals, our DFT code's and VASP's mean charges of an element differed by 0.01 e in the median, and by about 0.3 e at most, in perchlorates, where our DFT code's match a calculation with all the electrons."}, "notes": ["Sites are numbered by element in the order of the structure's list, and are given only where an element's atoms differ by 0.05 e or more.", "A Bader charge is not an oxidation state: in a salt it's usually smaller, and in an alloy it also counts how the atoms share the space.", "Our own script averages the atoms' charges, and gives any maximum of the density on a bond between two like atoms of a non-metal or metalloid to those atoms.", "Electrons between the atoms, as in an electride, count as an atom's unless the density has a maximum there.", "The values leave out spin–orbit coupling.", "The remaining notes are on the crystal's structure and ground state.", "r²SCAN puts the magnetic metals Cr, Fe and Co too low in energy beside many of their compounds, so one that has been made can seem unstable, most of all where that element is among its competing phases.", "r²SCAN can give a metal moments that are too large, or that the real one lacks, and can choose the wrong order."], "values": {"mean_charges_e": {"Fe": 0.87, "Co": 0.71, "Pt": -0.49}, "charges_of_unlike_sites_e": {"Pt1": -0.44, "Pt2": -0.55}, "mean_basin_volumes_Å3": {"Fe": 9.9, "Co": 10.2, "Pt": 16.9}}, "structure": {"cell": {"a": 11.873, "c": 6.708}, "sites": [["Fe", "18f", 0.03, 0.2772, 0.3368], ["Co", "3a", 0, 0, 0], ["Pt", "18f", 0.0085, 0.1396, 0.6645], ["Pt", "18f", 0.0663, 0.5603, 0.6708]], "relaxed_in": "r²SCAN", "starting_structure": "a calculated one from the Alexandria database"}, "ground_state": {"method": "r²SCAN", "program": "our DFT code", "energy_above_hull_meV_per_atom": 51, "magnetic_order": "ferromagnetic"}, "run_times": {"this_property": ["Our DFT code, r²SCAN single point with Bader charges (19 atoms, 392 k-points, spin-polarised): 4.5 min on 16 vCPUs (Intel Xeon)."]}}